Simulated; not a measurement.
{"step": "RuCp2* + H* → Ru(Cp)* + CpH*", "abbreviations": {"CpH": "cyclopentadiene, C5H6", "Cp": "cyclopentadienyl, C5H5"}, "face": "RuAl(110)", "about": "Part of a network of reactions for the thermal atomic layer deposition of RuAl on itself. The slab was cut from the crystal at rev-vdW-DF2's lattice (a = 2.993 Å), and is 6.3 Å thick, with its lowest 50% of atoms held and Al and Ru outermost. In rev-vdW-DF2 its surface energy is 42% above that of the lowest face that was tried, (100), at chemical potentials midway between those of the film's equilibria with its two neighbouring solids. In rev-vdW-DF2's tests of this slab with Cl, CO and an adatom, a finer k-mesh than the energies' moved an energy of adsorption by up to 0.007 eV (0.4%), a wider cell (where the site was the same) by 0.01 eV (0.6%), and more held layers by 0.05 eV (2.7%), where the percentages are of those energies' mean size. The clean slab has no moment in rev-vdW-DF2, but r²SCAN+rVV10 has a magnetic state that is 1 meV an atom lower, which isn't used.", "method": "Plane-wave PAW DFT in our DFT code. rev-vdW-DF2 made the structures and vibrations, from starts that learned potentials proposed, and r²SCAN+rVV10, optB88-vdW and RPBE are single points on those structures. optB88-vdW is close kin to rev-vdW-DF2, so their agreement shows little, and RPBE has no dispersion, so it binds large fragments too weakly. A star marks what is adsorbed. Each fragment is alone in its cell on a clean face, where a film that grows is crowded and rough. Energies are electronic, with no zero-point energy unless they say so. The slab is Al56Ru56, with its lowest 56 atoms held, in a cell of 1.77 nm² by 27.5 Å, with a dipole correction. Its k-mesh is 2×2 shifted for structures and 3×3 shifted for energies, which are extrapolated from a Gaussian smearing of 0.2 eV. Each energy had a search for lower electronic states. rev-vdW-DF2's also tested for a magnet, and the other methods have spin only where it found one. Wavenumbers are with the slab held still, so by the reduced mass the stretch of a bond to one of its atoms is too low, by up to about half where that atom is much the lighter. Reactants and products are each at their lowest found, and apart, from runs that aren't among those timed here. For a metal complex that any cycle doses, a whole silane, H2, O2, O3 and N2O, that is only among the forms in which it lands from the gas. Atoms count as bonded within 1.22 times the sum of their covalent radii plus 0.1 Å, and hollows of different stacking aren't told apart.", "search": "The learned potential PET-MAD began 64 scans, and refined the lowest. Another learned potential climbed from 32 copies of the lowest tops. DFT tried 4 of the lowest paths, and a lower one may exist. Moves between sites and conformers are taken to be faster than the step. One calculator jumped between all these structures, which is the likely cause of any warning on its trajectory's energy.", "known_errors": ["Against 15 barriers of small molecules on Ru, Rh, Ir and NiAl, derived from measurements (three are those of functionals that match molecular beams, one of them RPBE), the mean absolute error was 0.41 eV (46% of the mean size) in rev-vdW-DF2, 0.50 (55%) in r²SCAN+rVV10, 0.35 (39%) in optB88-vdW and 0.16 (18%) in RPBE. On average rev-vdW-DF2 put the 7 from the gas 0.56 eV (77%) too low, the 5 splittings on the surface 0.29 eV (31%) too low and the 3 recombinations 0.28 eV (22%) too high. In rev-vdW-DF2, 29 differences between them of over 0.2 eV (0.87 on average) were 58% off, and 86% had the right sign. So rev-vdW-DF2 missed our pass mark (0.2 eV and 25%, with differences under 50% off and 85% right in sign). RPBE met it. Trends between faces are barely tested. No measured case had a halogen, a precursor or a large ligand, or was on Mo or a silicide.", "In all 26 whole reactions that were checked against tabulated enthalpies (of metal halides, carbonyls and RuO₄), all four methods put the way from the gaseous precursor to the film too far uphill, by a mean 1.6 to 1.9 eV a molecule (47% to 57% of the mean size). Their spread doesn't show this error, and how it's shared among the steps is unknown.", "A random 162 steps were searched again on PET-MAD alone, about three times as hard and from another seed. In rev-vdW-DF2 its top was over 0.1 eV lower (about 14% of a typical barrier) in 24, and that much higher in 11. Only 10 of the lower ones were converged saddles that lead to the products, and those were at most 0.5 eV lower.", "As a test of the program alone, VASP made r²SCAN+rVV10 single points on the same structures for 1099 steps of smaller fragments without spin. Its barriers differed from our DFT code's by a mean 0.004 eV (0.6% of their mean size), and by at most 0.03."], "outcome": "On the lowest proposed path DFT couldn't converge this step's saddle, so the barrier is only an estimate, which may be too high or too low. The top is no stationary point: DFT relaxed it with its reacting coordinates held where PET-MAD's path was highest, and with springs on any other bond within the adsorbate that was about to part. Its distances from the slab were held too, as a first relaxation slid away from that point or was otherwise unsound. ", "reaction_energy_eV": {"rev-vdW-DF2": -1.62, "r²SCAN+rVV10": -1.57, "optB88-vdW": -1.61, "RPBE": -1.0, "range": "0.62 eV, 43% of their mean size (0.05 eV without RPBE)", "signs": "agree"}, "in_rev-vdW-DF2": {"apart": {"RuCp2*": "C to 1 Ru (×2)", "H*": "H to 2 Ru", "Ru(Cp)*": "Ru to 2 Al and 2 Ru", "CpH*": "C to 1 Ru (×4)"}, "at_the_top": {"bonds_to_the_slab_Å": {"C2–Al(s)": [2.39], "C4–Ru(s)": [2.15, 2.29], "C4–Al(s)": [2.25], "H5–Ru(s)": [1.72], "C6–Ru(s)": [2.19], "H22–Ru(s)": [1.77, 1.83]}, "own_bonds_Å": {"Ru1–C2": 2.23, "Ru1–C4": 2.29, "C2–C4": 1.51, "C4–H5": 1.28, "Ru1–C6": 2.31, "C4–C6": 1.5, "Ru1–C8": 2.39, "C6–C8": 1.43, "Ru1–C10": 2.38, "C2–C10": 1.42, "C8–C10": 1.41, "Ru1–C12": 2.17, "Ru1–C14": 2.15, "C12–C14": 1.44, "Ru1–C16": 2.17, "C14–C16": 1.44, "Ru1–C18": 2.17, "C16–C18": 1.43, "Ru1–C20": 2.18, "C12–C20": 1.43, "C18–C20": 1.44}, "bader_charge_e": -0.68, "bader_charges_e": {"Ru1": 0.62, "C2": -0.28, "C4": -0.48, "C6": -0.18, "C8": -0.09, "C10": -0.08, "C12": -0.09, "C14": -0.1, "C16": -0.1, "C18": -0.1, "C20": -0.1}, "work_function_eV": {"clean": 4.91, "with_it": 4.04}, "d_band_centre_of_the_bonded_atoms_when_clean_eV": -0.83, "largest_move_of_a_slab_atom_Å": 0.18, "wavenumbers_cm-1": "30 38 48 71 85 119 136 188 220 234 333 346 366 397 411 417 496 527 559 580 584 689 718 765 786 794 808 809 814 821 837 860 878 886 889 980 995 1004 1037 1041 1049 1055 1064 1100 1149 1217 1232 1239 1278 1317 1340 1345 1388 1390 1403 1404 1536 3038 3054 3085 3110 3124 3132 3141 3147 3153"}}, "notes": ["RuCp2* is taken as it lands from the gas, with no full bond from its Ru to the slab. A form with one may be much lower, and may be the one in which it lands on another face.", "Whatever has over nine atoms other than H is in a wider cell than the rest. Each energy is taken against its own cell's clean slab."], "run_times": ["a search for a fragment's poses with the learned potential PET-MAD (133 atoms): 1,678 s on 16 vCPUs (Intel Xeon).", "a search for a step's saddles with the learned potential PET-MAD (134 atoms): 6,401 s on 16 vCPUs (Intel Xeon).", "rev-vdW-DF2 search for a saddle and its ends in our DFT code, with the learned potential PET-MAD choosing the steps, 2 runs (134 atoms): 6,096 to 13,219 s each on 16 vCPUs (AMD EPYC, Intel Xeon).", "rev-vdW-DF2 relaxation of a slab in our DFT code (112 atoms): 59 s on 16 vCPUs (Intel Xeon).", "rev-vdW-DF2 single point on a slab in our DFT code, with a search for lower electronic states, 3 runs (112 to 134 atoms): 66 to 1,653 s each on 16 vCPUs (AMD EPYC, Intel Xeon).", "r²SCAN+rVV10 single point on a slab in our DFT code, with a search for lower electronic states, 2 runs (112 to 134 atoms): 235 to 324 s each on 16 vCPUs (AMD EPYC).", "optB88-vdW single point on a slab in our DFT code, with a search for lower electronic states, 2 runs (112 to 134 atoms): 145 to 221 s each on 16 vCPUs (Intel Xeon).", "RPBE single point on a slab in our DFT code, with a search for lower electronic states, 2 runs (112 to 134 atoms): 84 to 112 s each on 16 vCPUs (Intel Xeon).", "searches for saddles and their ends with a learned potential, and not DFT (134 atoms): 39 s on one shared H100.", "rev-vdW-DF2 relaxation of a held top in our DFT code, with the learned potential PET-MAD choosing the steps (134 atoms): 168 s on 16 vCPUs (AMD EPYC).", "rev-vdW-DF2 force constants of an adsorbate by finite differences in our DFT code, 4 runs (134 atoms): 935 to 3,825 s each on 16 vCPUs (AMD EPYC, Intel Xeon)."]}